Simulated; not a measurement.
{"formula": "YMn4Ge6", "space_group": "I-42m", "property": "relaxed structure and formation energy", "method": {"name": "r²SCAN", "program": "dft", "known_error": "On magnetic metals in our tests, it missed measured formation enthalpies by 0.08 eV per atom and volumes by 2% on average. Its competing phases and elements may have used any of our builds. Put on one zero, their energies agreed within 0.13 meV per atom in nine of ten, but about one magnetic run in fifty ended in another state."}, "notes": ["A learned potential took the relaxation's first steps, and DFT finished it. No distortion of lower symmetry was looked for, except any that an order of spins or orbitals brings, so the crystal may be unstable against one.", "The hull is built from a list of measured and predicted phases of these elements, in the same method. Most of those were relaxed by a learned potential and then loosely by DFT, which in a few left the potential's cell as it was.", "In our tests the cohesive energies of 22 transition metals missed by 0.4 eV per atom on average, and a compound carries its elements' errors in proportion.", "The states at the Fermi level are averaged over about 0.1 eV.", "A label such as Ge1 counts that element's sites, in the structure's order.", "The formation energy is relative to hcp Y (ferromagnetic in r²SCAN, unlike the real metal; the moments lower that metal by about 40 meV per Y atom), antiferromagnetic δ-Mn (lower in r²SCAN than its usual form) and diamond Ge.", "Our list of phases has no other structure of this formula, so none was compared.", "r²SCAN can give a metal moments that are too large, or that the real one lacks, and can choose the wrong order."], "caution": "Some of these results are doubtful; see the notes after them.", "values": {"formation_energy_eV_per_atom": -0.134, "energy_above_hull_meV_per_atom": 189, "cohesive_energy_eV_per_atom": 3.8, "band_gap_eV": 0.0, "states_at_fermi_level_per_eV_per_atom": 0.3, "unenhanced_sommerfeld_coefficient_mJ_per_K2_per_mol_of_atoms": 0.7, "density_g_per_cm3": 6.73, "volume_Å3_per_atom": 16.69, "magnetic_order": "antiferromagnetic", "kind_of_order_is_decided_in_this_method": true, "net_moment_μB_per_formula_unit": 0.0, "dimensions_of_bonding": 3, "is_polar": false, "nearest_neighbours_Å": {"Mn–Ge": 2.34, "Y–Mn": 3.2}, "neighbours": {"Y": "4 Mn at 3.20 Å and 12 Ge (4 at 3.20, 4 at 3.22 and 4 at 3.28 Å)", "Mn": "6 Ge (1 at 2.34, 3 at 2.51 and 2 at 2.54 Å), 3 Mn (2 at 2.51 and 1 at 2.89 Å) and 1 Y at 3.20 Å", "Ge1": "4 Mn at 2.54 Å, 4 Ge at 2.92 Å and 2 Y at 3.22 Å", "Ge2": "4 Mn (1 at 2.34 and 3 at 2.51 Å), 2 Ge at 2.92 Å and 2 Y at 3.20 and 3.28 Å"}, "lowest_mixture_of_other_formulas": [{"formula": "YMn2Ge2", "space_group": "I4/mmm", "share_of_atoms": 0.455, "formation_energy_eV_per_atom": -0.588, "structure_is_from": "the Materials Project"}, {"formula": "Mn5Ge3", "space_group": "P6_3/mcm", "share_of_atoms": 0.291, "formation_energy_eV_per_atom": -0.193, "structure_is_from": "the Materials Project"}, {"formula": "Ge", "share_of_atoms": 0.255}], "energy_above_that_mixture_meV_per_atom": 189}, "structure": {"cell": {"a": 6.449, "c": 8.828}, "sites": [["Y", "2a", 0, 0, 0], ["Mn", "8i", 0.1586, 0.1586, 0.4172], ["Ge", "4c", 0, 0.5, 0], ["Ge", "8i", 0.1955, 0.1955, 0.6986]], "relaxed_in": "r²SCAN", "before_relaxation": {"source": "a calculated one from the Open Quantum Materials Database", "space_group": "I-42m", "cell": {"a": 6.364, "c": 8.753}, "sites": [["Y", "2a", 0, 0, 0], ["Mn", "8i", 0.1601, 0.1601, 0.4232], ["Ge", "4c", 0, 0.5, 0], ["Ge", "8i", 0.1878, 0.1878, 0.707]]}}, "notes_on_the_results": {"notes": ["In its magnetic order, a distortion shifts atoms by up to 0.04 Å, which is averaged out in the structure that is given.", "It has no gap, as the valence and conduction bands overlap, by at least 0.31 eV."]}, "run_times": {"relaxation_and_ground_state": ["The learned potential PET-OMat, first guess at the structure, which DFT may not use (11 atoms): 10 s on 4 vCPUs (AMD EPYC).", "r²SCAN single point, 9 runs (11 atoms): from 11 s (75 k-points, spin-polarised) to 56 s (192 k-points, spin-polarised, light settings) on 4 vCPUs, summing to 4.6 min.", "r²SCAN single point, 20 runs (spin-polarised): from 11 s (11 atoms, 192 k-points, light settings) to 77 s (22 atoms, 256 k-points) on 16 vCPUs (Intel Xeon), summing to 9.4 min.", "r²SCAN relaxation, 8 runs (spin-polarised): from 28 s (11 atoms, 6×6×6 k-mesh, 8 steps) to 82 s (22 atoms, 96 k-points, 6 steps) on 16 vCPUs (Intel Xeon), summing to 7.4 min.", "r²SCAN single point with band energies, 3 runs (22 atoms, 256 k-points, spin-polarised): from 52 s (bands at 28 k-points) to 2.0 min (bands at 111 k-points) on 16 vCPUs, summing to 4.7 min.", "Together these used 6.1 vCPU-hours."]}}